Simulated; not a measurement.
{"formula": "SrEuNiWO6", "space_group": "F-43m", "property": "effective masses", "method": {"name": "r²SCAN+U without spin–orbit coupling or phonons, as the bare bands' conductivity masses, averaged over each edge's carriers at 300 K", "program": "The DFT code and BoltzTraP2 26.3.1"}, "notes": ["The distance to the next band is the least at one k-point, among the states within 0.1 eV of the edge.", "The masses are averaged over magnetic domains.", "Spin–orbit coupling on its heavy atoms can change the masses markedly.", "The moments are held in their order, which a real crystal may have lost at 300 K. Another order, even of nearly the same energy, can halve or double a heavy mass.", "These masses can depend strongly on the U, and with the same U two codes differed by a quarter in one of our tests. Real carriers in such a crystal may hop as small polarons, which are left out.", "The remaining notes are on the crystal's structure and ground state.", "r²SCAN can make the volume of a compound of divalent Eu 5% too small.", "r²SCAN puts europium's filled 4f states too high, so the real gap may be much wider than r²SCAN's.", "With spin–orbit coupling a gap in r²SCAN+U is usually too narrow, so it needn't be nearer the real one than the gap without.", "r²SCAN+U can choose the wrong magnetic order, or give one to a crystal that really has none."], "caution": "Some of these results are doubtful; see the notes after them.", "values": {"electron_mass_mₑ": 3.3, "electron_density_of_states_mass_mₑ": 7.8, "effective_density_of_conduction_states_at_300_K_per_cm3": 5.5e+20, "distance_to_the_next_conduction_band_of_its_spin_eV": 0.05, "hole_mass_mₑ": 34, "hole_density_of_states_mass_mₑ": 17, "effective_density_of_valence_states_at_300_K_per_cm3": 1.7e+21, "distance_to_the_next_valence_band_of_its_spin_eV": 0.01}, "structure": {"cell": {"a": 7.888}, "sites": [["Sr", "4a", 0, 0, 0], ["Eu", "4b", 0.5, 0.5, 0.5], ["Ni", "4c", 0.25, 0.25, 0.25], ["W", "4d", 0.75, 0.75, 0.75], ["O", "24g", 0.5073, 0.25, 0.25]], "relaxed_in": "r²SCAN+U (U = 2.4 eV on Ni and 3 eV on W)", "starting_structure": "a calculated one from the Alexandria database"}, "ground_state": {"method": "r²SCAN+U", "program": "dft", "energy_above_hull_meV_per_atom": 45, "magnetic_order": "antiferromagnetic"}, "notes_on_the_results": {"notes": ["The gap of these bands, 0.52 eV, is well under HSE06's, 1.83, so their edges may be other states than the real ones, or have other shapes.", "The real crystal may be a metal, without these band edges.", "The magnetic cell is twice as large as the crystal's primitive cell. That folds the bands, so the next band can be the same one, brought from another wavevector.", "r²SCAN+U puts europium's filled 4f states too high, so the holes here may be theirs where a real crystal's aren't.", "The remaining notes are on the crystal's structure and ground state.", "The lowest calculated mixture of competing phases rests on the fitted energy of Ni, with which that metal's compounds are usually off by 0.1 eV for each of its atoms, and seldom by over 0.3. Alloys and other metal-rich compounds of Ni are left out in r²SCAN+U, and one of them might lower the mixture.", "Going by its formulas, the lowest mixture of competing phases holds more trivalent Eu than the crystal does. r²SCAN binds that ion too weakly, and so puts the crystal too low against that mixture."], "on_the_method": {"known_error": "We have no test on magnets or on bands as narrow as its electrons' and holes', whose masses depend strongly on the functional and the U, and whose real carriers often hop as small polarons."}}, "run_times": {"this_property": ["r²SCAN+U single point with band energies, 6 runs (20 atoms, 256 k-points, spin-polarised): from 17 s (bands at 1 k-point) to 3.8 min (bands at 320 k-points) on 16 vCPUs (Intel Xeon), summing to 12 min.", "BoltzTraP2, band interpolation and Boltzmann transport (20 atoms, 26 bands, 475 irreducible k-points): 12 s on 4 vCPUs (Intel Xeon).", "Together these used 3.3 vCPU-hours."]}}